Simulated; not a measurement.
{"formula": "Mn3Co", "space_group": "Immm", "property": "magnetocrystalline anisotropy and orbital moments", "method": {"name": "r²SCAN with spin–orbit coupling, in the projected form, by second variation, summed by tetrahedra", "program": "dft", "known_error": "On 20 ferromagnetic metals in our tests, given their measured structures and orders, it had the measured easy direction for 16 and the anisotropy constant within a factor of two for 10, but another order can reverse its sign. r²SCAN has no unique form for spins that can tilt. On 60 random magnets with small cells, in the DFT code but with smearing, older PAW data and coarser k-meshes, the spin–orbit part in its multicollinear form, which we trust less, differed from the projected form's by a median of 21%, and had the other sign for 6. In the projected form, second variation came within 10% of self-consistent runs for 56 of the 58 of those that had both."}, "notes": ["These values belong to the calculated collinear order, which may well not be the real one, and another order would have others.", "The anisotropy is for 0 K, and includes the dipolar energy. We haven't tested the orbital moments against measurements.", "The remaining notes are on the crystal's structure and ground state.", "r²SCAN puts the magnetic metals Cr, Fe and Co too low in energy beside many of their compounds, so one that has been made can seem unstable, most of all where that element is among its competing phases.", "r²SCAN can give a metal moments that are too large, or that the real one lacks, and can choose the wrong order.", "r²SCAN's large moments on Mn made several metals' volumes over 5% too large in our tests."], "caution": "The crystal's structure or ground state is in some doubt; see the notes after the results.", "values": {"anisotropy_constant_MJ_per_m3": 0.74, "anisotropy_energy_meV_per_magnetic_atom": 0.06, "easy_axis": "a", "hard_axis": "c", "direction_is_clear_of_the_k_point_error": true, "orbital_moments_μB": {"spins along a": {"Mn1": 0.009, "Mn2": 0.009, "Co": 0.053}, "spins along b": {"Mn1": 0.006, "Mn2": 0.012, "Co": 0.053}}}, "structure": {"cell": {"a": 3.097, "b": 4.117, "c": 8.114}, "sites": [["Mn", "2a", 0, 0, 0], ["Mn", "4j", 0.5, 0, 0.2535], ["Co", "2c", 0.5, 0.5, 0]], "relaxed_in": "r²SCAN", "starting_structure": "a calculated one from the Alexandria database"}, "ground_state": {"method": "r²SCAN", "program": "dft", "energy_above_hull_meV_per_atom": 46, "magnetic_order": "antiferromagnetic"}, "notes_on_the_results": {"notes": ["In the calculated order, spins are parallel out to 2.53 Å, and opposed in all of the Mn1–Mn2 pairs at 2.57 Å and in none of the Co–Mn1 pairs at 2.58 Å. An element's sites are numbered as they come in the structure. The real crystal's pattern can be another.", "Spin–orbit coupling is added to the collinear state by second variation. In r²SCAN the spin moments within atomic spheres are Mn1 ±3.47, Mn2 ±3.49, Co ±1.64 μB. The magnetic atoms are taken to be those of Mn1, Mn2 and Co.", "The easiest direction is a. Spins along b cost 0.060 meV per magnetic atom more, and along c, the hardest, 0.103. The barrier between the first two is K = 0.74 MJ/m³, to within about 0.01 from the k-points and how they are summed.", "In meV per magnetic atom, the energy along b less that along a is made of +0.050 from spin–orbit coupling in second variation with smearing, +0.001 from removing the smearing and +0.010 from the dipolar fields between the atoms (without a sample's shape). Half the change in each element's spin–orbit energy is Mn +0.022, Co +0.028. That splits what two elements cause together equally between them, and would add up to the first part if second order were exact.", "Orbital moments are means over a site's atoms, projected on orthogonalised (Löwdin) atomic orbitals, in second variation, and positive where parallel to the atom's spin.", "The dipolar part is summed over the spin density of the run without spin–orbit coupling. It leaves out each atom's field on itself, taking an atom to be all the points that lie nearest to it. With touching spheres as the atoms, it would be +0.008 meV per magnetic atom, in place of +0.010.", "In its projected form, r²SCAN sees the spin density only along the direction that is being tested, so a tilt of the spins away from that direction has no exchange field.", "The finest k-mesh has 3,920 points. The directions' energies are summed on it by tetrahedra, which have no smearing but converge more slowly with the k-mesh. The density, the spin and orbital moments and the elements' shares have a Gaussian smearing of 0.1 eV. The PAW data and the cutoff, of 561 eV, are the defaults of the DFT code.", "The remaining notes are on the crystal's structure and ground state.", "The crystal's relaxation moved far from the starting structure.", "The crystal's relaxation began in space group Imm2 with 4 atoms in the primitive cell, and ended within 0.03 Å of the higher symmetry of space group Immm."]}, "run_times": {"this_property": ["r²SCAN single point (8 atoms, 490 k-points, spin-polarised): 21 s on 4 vCPUs (Intel Xeon).", "NumPy and SciPy, dipolar sum over the spin density: 3 s on 4 vCPUs (Intel Xeon).", "r²SCAN single point with force-theorem magnetic anisotropy, continued from the converged state (8 atoms, 490 k-points, 3,920-point k-mesh for the non-self-consistent bands, spin-polarised): 5.1 min on 4 vCPUs (Intel Xeon).", "Together these used 22 vCPU-minutes."]}}